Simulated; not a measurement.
{"reaction": "[Cu(NH₃)₃(H₂O)]⁺ + NH₃ ⇌ [Cu(NH₃)₄]⁺ + H₂O", "what": "Binding of NH₃, to give Cu(I) with 4 × ammonia, at a net charge of +1", "ligand": {"name": "ammonia", "as_a_neutral_molecule": "NH₃", "SMILES_without_its_movable_protons,_and_with_its_donors_numbered": "[NH3:1]"}, "about": "An equilibrium in water at 25 °C and infinite dilution, of the sort that decides what wet etches, cleans and polishes dissolve and keep in solution. A complex here has one central atom, and is given in its lowest form found, with whatever number of bound waters that has. Ions and ligands are crossed to fill series, so many of these species would really precipitate, polymerise or react further, or form too slowly to be seen, and none of that is considered.", "series": ["Binding of NH₃, to give M(I) with 4 × ammonia, at a net charge of +1", "Binding of L, with a charge of 0, to give Cu(I) with 4 × L, at a net charge of +1", "Binding of NH₃, to give Cu(I) with n × ammonia, at a net charge of +1"], "method": {"solvent": "There are two models of the water, both inside a continuum. The fuller one gives each solute 12 explicit outer waters, beyond any that are bound to its centre. The other has no outer waters. The continuum has no hydrogen bonds, and hydrates small or highly charged ions too weakly, so without outer waters a reaction that neutralises charge is often too favourable by many powers of ten.", "structures": "The learned potential OrbMol-v2, with a cheap continuum and corrections from DFT, searched the number of bound waters, the donors, the protons' places, the shape and the conformation. The lowest forms were then relaxed in B3LYP-D4 by PySCF, in C-PCM water with SMD's radii, with def2-SVP on H to F, def2-TZVP on heavier atoms (less the main groups' f functions), and diffuse functions on N, chalcogens and halogens. They were ranked by their free energy in ωB97M-V, the main method, less 8 kJ/mol for each bound water, which is our estimate of its gain from outer waters. The lowest was given outer waters, as were any close second and any likely form with one or two more bound waters, which may last only among outer ones. The lowest of those was then taken, by that method and the potential's vibrations, or by DFT's own where those were in doubt. It's used in every method. The model with no outer waters uses the form from which that cluster was begun, which needn't be its own lowest. Except under its clusters, a species is described below as it is with no outer waters.", "outer_waters": "The learned potential searched about 250 arrangements of the outer waters on that form, and B3LYP-D4 relaxed the whole of the likeliest cluster in which the solute keeps its protons and ligands. Its vibrations are from one-sided differences of DFT's forces, less the potential's estimate of their anharmonic error. A solute X has the chemical potential of X(H₂O)₁₂, less that of (H₂O)₁₂ at a twelfth of the liquid's concentration. One minimum so stands for the liquid's many arrangements. Bound waters may come off as it relaxes, which leaves more than 12 outer ones, and those further ones are subtracted at water's own chemical potential. The solute's conformation isn't searched again among the waters, so it may keep an inner hydrogen bond that they would really open. A free ligand, or an ion with only water's ligands, usually has the mean of two or three independent searches. Any CCSD(T) value with outer waters is ωB97M-V's, plus what CCSD(T) changes in the reaction without them, in which each proton is for this counted as H₃O⁺ less H₂O. There is none if a species has another form among the waters.", "free_energies": "All methods share the terms for nuclear motion: a rigid rotor with B3LYP-D4's unscaled harmonic vibrations, from differences of its forces, with Grimme's free-rotor entropy for modes under about 100 cm⁻¹. Small imaginary wavenumbers, which waters' nearly free turns often give, count as real. The terms include the spin's multiplicity and the symmetry number, which for a complex and its clusters is that of its donors on the nearest ideal polyhedron, halved if it's chiral and its ligand isn't. A linear complex has the whole molecule's, if that is larger. Other forms, conformers and orbital degeneracy aren't counted. Solutes are at 1 mol/L, and water is the pure liquid.", "energies": "Final energies are single points by PySCF, in the def2-TZVPD basis with density fitting, in SMD's continuum of water at 25 °C, with SMD18's radii for Br and I and at least 2 Å for each metal. Elements past Kr have def2's scalar-relativistic core potentials, and there is no other relativity, no spin–orbit coupling and no counterpoise correction. The second continuum is C-PCM, with 1.2 times the van der Waals radii (1.32 Å for H, and at least 2.4 Å for metals) and no surface tensions. The values in a vacuum are on the same structures. There most ions with two or more negative charges don't bind their last electrons, which only the basis holds in. CCSD(T) is a composite estimate of its basis limit in a vacuum, with ωB97M-V's solvation energy added: Hartree–Fock in quadruple zeta, MP2's correlation extrapolated from triple and quadruple zeta (both by PySCF), and Psi4's DLPNO-CCSD(T) less its local MP2 in triple zeta, with its normal cut-offs, but for a tight one on pairs and looser ones on triples. The bases are jun-cc-pV(n+d)Z for H, B to F and Al to Cl, cc-pwCVnZ for the d block, and aug-cc-pwCVnZ less its highest diffuse shell for the heavier p block, with core potentials from Cu on. The d block's outer cores and the heavier p block's d shells are correlated, and other cores are frozen. On 14 small reactions of ours, the local approximation was 0.014 eV (0.6% of their mean size) from canonical CCSD(T) on average, and at most 0.04 eV (3%), and bound every complex a little too weakly.", "water": "With outer waters, a water molecule's chemical potential is the step from (H₂O)₁₂ to (H₂O)₁₃, by the means of about 16 searches of each. Without them, it's that of one molecule in the continuum, at 55.34 mol/L.", "properties": "Charges, spins and Wiberg's bond orders are of ωB97M-V's orbitals in SMD, in intrinsic atomic orbitals that are built on the free atoms' Hartree–Fock orbitals. The frontier levels are that calculation's too, where the lowest empty one is often a diffuse state, and the dipole is about the centre of mass.", "tests": "Of 464 species that were searched again with twice the starts, 13 came out over 14 kJ/mol lower with outer waters, which is 2.5 powers of ten in a constant, and 13 as much higher. The largest fall was 25 kJ/mol. Of 925 searches of outer waters on ions that had several, 1 ended over 25 kJ/mol above their middle one, or the lower of two. Such a stray is left out, but wouldn't be noticed in a complex with a ligand, which nearly always has only one. In 189 reactions with no outer waters, ωB97M-V/def2-QZVPPD was 2.9 kJ/mol from the main method on average (4.2% of their free energies' mean size). In 189 reactions with no outer waters, ωB97M-V by Psi4 was 0.9 kJ/mol from the main method on average (1.3% of their free energies' mean size).", "runs": "The runs below include those on rival forms, whose warnings needn't apply to the forms that are used."}, "results": [{"model": "with 12 outer waters", "equation": "[Cu(NH₃)₃(H₂O)]⁺ + NH₃ ⇌ [Cu(NH₃)₄]⁺ + H₂O", "known_error": "Against 553 binding constants that were measured, or follow from measured constants, ωB97M-V's values with 12 outer waters were 2.5 powers of ten off on average (50% of their mean size), with a mean error of +1.8. The other methods' average misses were: PBE0-D3(BJ) 3.3, r²SCAN-D4 2.9, CCSD(T) 2.5 (on 131). Between like-charged cases that differ only in the ion or the ligand, the 2741 changes were off by 67% of their measured mean size, and 92% of the 1754 of a power of ten or more had the right sign. Within one oxidation state, the 2708 changes were off by 67% of their measured mean size, and 92% of the 1736 of a power of ten or more had the right sign. The check of ωB97M-V, whose marks were 2 powers of ten, 50% and 85%, was missed. For the 270 with a ligand that we class, like this one, as binding by one donor, the mean error was +0.3, with a standard deviation of 1.9. For the 8 with this case's charges, the mean error was +0.3, with a standard deviation of 1.5. For the 5 with this ion, the mean error was −1.1, with a standard deviation of 1.3. For the 23 with this ligand, the mean error was +1.3, with a standard deviation of 1.1.", "scatter": "Independent searches of one solute's outer waters scatter by about 6 kJ/mol, which here is a standard deviation of about 1.5 in the value.", "log₁₀ K of binding": {"ωB97M-V": -0.5, "PBE0-D3(BJ)": 0.2, "r²SCAN-D4": 0.2}, "agreement": "The 3 methods differ in sign, and span 0.7. They share the structures and the model of the water, whose errors aren't in that spread."}, {"model": "with no outer waters", "equation": "[Cu(NH₃)₃]⁺ + NH₃ ⇌ [Cu(NH₃)₄]⁺", "known_error": "Against 553 binding constants that were measured, or follow from measured constants, ωB97M-V's values with no outer waters were 9.3 powers of ten off on average (185% of their mean size), with a mean error of +9.3. The other methods' average misses were: PBE0-D3(BJ) 10.0, r²SCAN-D4 10.1, LC-ωPBE-D3(BJ) 10.4, CCSD(T) 9.1 (on 188). Between like-charged cases that differ only in the ion or the ligand, the 2741 changes were off by 121% of their measured mean size, and 93% of the 1754 of a power of ten or more had the right sign. Within one oxidation state, the 2708 changes were off by 120% of their measured mean size, and 93% of the 1736 of a power of ten or more had the right sign. The check of ωB97M-V, whose marks were 2 powers of ten, 50% and 85%, was missed. For the 270 with a ligand that we class, like this one, as binding by one donor, the mean error was +6.9, with a standard deviation of 5.1. For the 8 with this case's charges, the mean error was +3.2, with a standard deviation of 1.3. For the 5 with this ion, the mean error was +1.9, with a standard deviation of 2.8. For the 23 with this ligand, the mean error was +3.0, with a standard deviation of 1.5.", "log₁₀ K of binding": {"ωB97M-V": -1.7, "PBE0-D3(BJ)": -1.6, "r²SCAN-D4": -1.1, "LC-ωPBE-D3(BJ)": -1.4, "CCSD(T)": -3.0}, "agreement": "The 5 methods agree in sign, and span 1.9, or 112% of ωB97M-V's value. They share the structures and the model of the water, whose errors aren't in that spread.", "in_another_continuum": {"ωB97M-V in C-PCM": -1.9}}], "free_energy's_parts_kJ_per_mol": {"ωB97M-V energy in a vacuum": -55.3, "ωB97M-V SMD solvation": 27.9, "B3LYP-D4 nuclear motion, with spin and symmetry": 37.0, "total with no outer waters": 9.5, "ωB97M-V change to the model with outer waters": -6.8, "total with 12 outer waters": 2.7}, "species": [{"species": "[Cu(NH₃)₃]⁺", "spin": "singlet", "coordination_number": 3, "shape": "trigonal planar", "bonds_to_the_centre": [{"donor": "NH₃", "B3LYP-D4_lengths_Å": [2.04, 2.044, 2.09], "ωB97M-V_bond_orders": [0.19, 0.19, 0.16]}], "ωB97M-V_charges_e": {"Cu": 0.7, "NH₃, on average": 0.1}, "most_positive_proton": {"on": "N", "ωB97M-V_charge_e": 0.33, "B3LYP-D4_bond_length_Å": 1.024}, "ωB97M-V_levels_eV": {"highest filled": -8.301, "lowest empty": 0.702}, "ωB97M-V_dipole_D": 0.37, "ωB97M-V_SMD_solvation_energy_kJ_per_mol": -218.5, "CCSD_T1_diagnostic": 0.0149, "B3LYP-D4_zero_point_energy_kJ_per_mol": 294.1, "B3LYP-D4_symmetric_stretch_of_the_bonds_to_the_centre_cm⁻¹": 349, "symmetry_number": 6, "searched": {"relaxations by the learned potential": 352, "constitutions ranked by DFT": 4, "forms that DFT began to relax": 3}, "forms_compared_with_outer_waters": {"about": "Each is from its own search, and as DFT left it. Their free energies are by ωB97M-V and the learned potential's vibrations, and are unsure by about 10 kJ/mol. ", "forms": [{"form": "[Cu(NH₃)₃(H₂O)]⁺", "spin": "singlet", "shape": "tetrahedral", "donors": {"NH₃": 3, "H₂O": 1}, "free_energy_kJ_per_mol": 0}, {"form": "[Cu(NH₃)₃]⁺", "spin": "singlet", "shape": "trigonal planar", "donors": {"NH₃": 3}, "free_energy_kJ_per_mol": 16}]}, "its_clusters_with_outer_waters": [{"its_form_in_this_cluster": {"form": "[Cu(NH₃)₃(H₂O)]⁺", "spin": "singlet", "shape": "tetrahedral", "donors": {"NH₃": 3, "H₂O": 1}}, "hydrogen_bonds_given_to_the_outer_waters": 3, "hydrogen_bonds_taken_from_them": 1, "ωB97M-V_charge_on_them_e": 0.09, "B3LYP-D4_bonds_to_the_centre_Å": {"NH₃": [2.051, 2.068, 2.093], "H₂O": [2.573]}, "ωB97M-V_chemical_potential_less_that_with_no_outer_waters_kJ_per_mol": 16.8}]}, {"species": "NH₃", "spin": "singlet", "most_positive_proton": {"on": "N", "ωB97M-V_charge_e": 0.304, "B3LYP-D4_bond_length_Å": 1.023}, "ωB97M-V_most_negative_donor's_charge_e": -0.91, "ωB97M-V_levels_eV": {"highest filled": -10.225, "lowest empty": 1.528}, "ωB97M-V_dipole_D": 2.06, "ωB97M-V_SMD_solvation_energy_kJ_per_mol": -13.8, "CCSD_T1_diagnostic": 0.0081, "B3LYP-D4_zero_point_energy_kJ_per_mol": 88.7, "symmetry_number": 3, "searched": {"relaxations by the learned potential": 88, "constitutions ranked by DFT": 1, "forms that DFT began to relax": 1}, "its_clusters_with_outer_waters": [{"hydrogen_bonds_given_to_the_outer_waters": 0, "hydrogen_bonds_taken_from_them": 1, "ωB97M-V_charge_on_them_e": -0.11, "ωB97M-V_chemical_potential_less_that_with_no_outer_waters_kJ_per_mol": 13.4}, {"hydrogen_bonds_given_to_the_outer_waters": 0, "hydrogen_bonds_taken_from_them": 1, "ωB97M-V_charge_on_them_e": -0.12, "ωB97M-V_chemical_potential_less_that_with_no_outer_waters_kJ_per_mol": 7.4}, {"hydrogen_bonds_given_to_the_outer_waters": 1, "hydrogen_bonds_taken_from_them": 1, "ωB97M-V_charge_on_them_e": -0.1, "ωB97M-V_chemical_potential_less_that_with_no_outer_waters_kJ_per_mol": 12.0}]}, {"species": "[Cu(NH₃)₄]⁺", "spin": "singlet", "coordination_number": 4, "shape": "tetrahedral", "bonds_to_the_centre": [{"donor": "NH₃", "B3LYP-D4_lengths_Å": [2.143, 2.143, 2.145, 2.146], "ωB97M-V_bond_orders": [0.14, 0.14, 0.14, 0.14]}], "ωB97M-V_charges_e": {"Cu": 0.69, "NH₃, on average": 0.08}, "most_positive_proton": {"on": "N", "ωB97M-V_charge_e": 0.32, "B3LYP-D4_bond_length_Å": 1.023}, "ωB97M-V_levels_eV": {"highest filled": -7.774, "lowest empty": 0.833}, "ωB97M-V_dipole_D": 0.02, "ωB97M-V_SMD_solvation_energy_kJ_per_mol": -204.4, "CCSD_T1_diagnostic": 0.0139, "B3LYP-D4_zero_point_energy_kJ_per_mol": 387.8, "B3LYP-D4_symmetric_stretch_of_the_bonds_to_the_centre_cm⁻¹": 300, "symmetry_number": 12, "searched": {"relaxations by the learned potential": 440, "constitutions ranked by DFT": 2, "forms that DFT began to relax": 2}, "B3LYP-D4_harmonic_wavenumbers_cm⁻¹": "28 35 45 49 62 63 63 67 67 268 269 270 300 424 425 426 458 460 465 465 467 1136 1137 1137 1138 1592 1593 1593 1594 1595 1595 1595 1596 3456 3456 3456 3457 3565 3565 3566 3566 3566 3567 3567 3568", "B3LYP-D4_atoms_Å": "Cu 0.000 0.000 0.000; N -1.991 0.351 -0.718; H -2.006 0.903 -1.579; H -2.491 -0.517 -0.927; H -2.568 0.858 -0.043; N 0.326 -2.108 0.203; H 1.138 -2.432 -0.328; H 0.489 -2.389 1.173; H -0.469 -2.662 -0.124; N 0.255 0.959 1.899; H 0.954 1.705 1.870; H 0.560 0.311 2.630; H -0.608 1.389 2.241; N 1.408 0.808 -1.403; H 1.989 1.546 -1.000; H 0.951 1.219 -2.221; H 2.054 0.100 -1.762", "its_clusters_with_outer_waters": [{"hydrogen_bonds_given_to_the_outer_waters": 3, "hydrogen_bonds_taken_from_them": 0, "ωB97M-V_charge_on_them_e": 0.01, "B3LYP-D4_bonds_to_the_centre_Å": {"NH₃": [2.12, 2.138, 2.139, 2.142]}, "ωB97M-V_chemical_potential_less_that_with_no_outer_waters_kJ_per_mol": 20.9}], "the_first_cluster's_B3LYP-D4_atoms_Å": "Cu 0.000 0.000 0.000; N -2.089 -0.292 0.212; H -2.631 0.342 -0.379; H -2.364 -1.240 -0.063; H -2.427 -0.155 1.167; N 1.025 -1.868 -0.219; H 1.884 -1.723 -0.759; H 1.309 -2.214 0.700; H 0.518 -2.633 -0.669; N 0.982 0.833 1.709; H 1.621 1.579 1.410; H 1.556 0.117 2.158; H 0.389 1.225 2.443; N 0.383 1.292 -1.660; H 0.856 2.137 -1.338; H -0.463 1.599 -2.144; H 0.987 0.873 -2.368; O 2.784 2.948 0.360; H 3.151 2.530 -0.463; H 3.529 3.418 0.763; O -3.539 2.946 -0.881; H -2.789 2.929 -0.229; H -4.074 2.164 -0.675; O 1.599 -1.432 -4.005; H 1.449 -0.594 -4.505; H 0.732 -1.588 -3.568; O 0.888 0.921 -5.304; H -0.062 0.843 -5.043; H 1.211 1.702 -4.830; O -1.718 0.537 -4.451; H -1.998 1.388 -4.017; H -2.375 0.361 -5.141; O 3.356 -0.875 -2.036; H 2.737 -1.094 -2.786; H 4.172 -1.360 -2.227; O -2.357 2.892 -3.327; H -2.789 2.890 -2.433; H -1.567 3.444 -3.226; O -0.943 -1.502 -2.789; H -0.656 -1.031 -1.982; H -1.307 -0.788 -3.369; O 3.763 1.817 -1.910; H 3.610 0.839 -1.974; H 3.320 2.191 -2.687; O -2.781 -3.043 -1.378; H -3.674 -2.903 -1.726; H -2.195 -2.517 -1.970; O -1.423 2.924 0.820; H -1.051 2.030 0.706; H -0.714 3.521 0.471; O 0.600 4.517 -0.101; H 1.423 3.980 0.023; H 0.552 4.691 -1.053"}], "run_times": ["a search by a learned potential (OrbMol-v2, with a cheap continuum), with single points by B3LYP-D4 in C-PCM water in PySCF, 3 runs (3 to 16 atoms): 18 to 96 s each on 8 vCPUs (AMD EPYC, Intel Xeon).", "relaxation of the likeliest forms by B3LYP-D4 in C-PCM water, in PySCF, 3 runs (3 to 16 atoms): 17 to 110 s each on 4 vCPUs (AMD EPYC).", "a search by a learned potential (OrbMol-v2, with a cheap continuum), with single points and forces by B3LYP-D4 in C-PCM water in PySCF (16 atoms): 88 s on 8 vCPUs (Intel Xeon).", "vibrations by B3LYP-D4 in C-PCM water, in PySCF, 3 runs (3 to 13 atoms): 5 to 237 s each on 4 vCPUs (AMD EPYC).", "def2-TZVPD single points in PySCF, in four functionals in SMD water, and in ωB97M-V also in C-PCM and a vacuum, 5 runs (3 to 17 atoms): 11 to 403 s each on 4 vCPUs (AMD EPYC, Intel Xeon).", "a search for forms with more bound waters by a learned potential (OrbMol-v2, with a cheap continuum), with single points by B3LYP-D4 in C-PCM water in PySCF (16 atoms): 23 s on 8 vCPUs (AMD EPYC).", "a search of outer waters by a learned potential (OrbMol-v2, with a cheap continuum), 6 runs (40 to 53 atoms): 514 to 1,021 s each on 32 vCPUs (AMD EPYC, Intel Xeon).", "relaxation with outer waters by B3LYP-D4 in C-PCM water, in PySCF, 6 runs (40 to 53 atoms): 252 to 872 s each on 16 vCPUs (AMD EPYC, Intel Xeon).", "def2-TZVPD single points in PySCF, in three functionals in SMD water, 3 runs (49 to 53 atoms): 851 to 1,314 s each on 16 vCPUs (AMD EPYC, Intel Xeon).", "vibrations with outer waters by B3LYP-D4 in C-PCM water, in PySCF, 7 runs (40 to 53 atoms): 763 to 1,793 s each on 32 vCPUs (AMD EPYC, Intel Xeon).", "def2-TZVPD single points in PySCF, in three functionals in SMD water, 3 runs (40 atoms): 663 to 699 s each on 8 vCPUs (AMD EPYC).", "a search by a learned potential (OrbMol-v2, with a cheap continuum), with single points by B3LYP-D4 in C-PCM water in PySCF (17 atoms): 114 s on 16 vCPUs (AMD EPYC).", "relaxation of the likeliest forms by B3LYP-D4 in C-PCM water, in PySCF (17 atoms): 95 s on 8 vCPUs (AMD EPYC).", "a search by a learned potential (OrbMol-v2, with a cheap continuum), with single points and forces by B3LYP-D4 in C-PCM water in PySCF (17 atoms): 65 s on 16 vCPUs (AMD EPYC).", "vibrations by B3LYP-D4 in C-PCM water, in PySCF (17 atoms): 148 s on 16 vCPUs (AMD EPYC)."]}